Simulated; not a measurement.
{"formula": "CePu2S3", "space_group": "P-3m1", "property": "band gap", "method": {"name": "HSE06, without phonons or spin–orbit coupling", "program": "dft", "known_error": "In our tests HSE06 left no gap in two magnets that are measured to have one of about 1 eV or more."}, "notes": ["The calculation keeps the crystal's symmetry, so it could miss a gap that needs orbitals or charges to order, or atoms to pair.", "The remaining notes are on the crystal's structure and ground state.", "r²SCAN leaves the 4f electron of trivalent Ce at the Fermi level, which can make an insulator a metal. A partly filled 4f shell has several states in r²SCAN, and a calculation can end in one that is up to 0.1 eV per atom above the lowest.", "A partly filled 5f shell has several states in r²SCAN, and a calculation can end in one that is up to 0.1 eV per atom above the lowest, with another gap and another ranking of the magnetic orders. In our tests, r²SCAN's volumes for metals with moments on plutonium ran from 6% too small to 10% too large.", "The ground state's moments on plutonium are the spins alone, without the orbital moments that spin–orbit coupling brings. The real moments on plutonium, and their order, may be quite different, and in many such metals they vanish.", "DFT can miss strong correlation in the 5f bands of plutonium, so the real states at the Fermi level may be quite different.", "r²SCAN can give a metal moments that are too large, or that the real one lacks, and can choose the wrong order."], "caution": "The crystal's structure or ground state is in some doubt; see the notes after the results.", "values": {"band_gap_eV": 0.0}, "structure": {"cell": {"a": 4.045, "c": 9.734}, "sites": [["Ce", "1a", 0, 0, 0], ["Pu", "2d", "1/3", "2/3", 0.3372], ["S", "1b", 0, 0, 0.5], ["S", "2d", "1/3", "2/3", 0.8268]], "relaxed_in": "r²SCAN", "starting_structure": "a guess, made by putting other elements into another crystal's structure, and relaxing or resizing it with learned potentials"}, "ground_state": {"method": "r²SCAN", "program": "dft", "energy_above_hull_meV_per_atom": 9, "band_gap_eV": 0.0, "band_gap_with_spin_orbit_eV": 0.0, "magnetic_order": "antiferromagnetic"}, "notes_on_the_results": {"notes": ["The remaining notes are on the crystal's structure and ground state.", "In its magnetic order, a distortion strains the crystal by up to 2.5%, which is averaged out in the structure that is given.", "Spin–orbit coupling takes the ground state's density of states at the Fermi level from 0.52 to 0.80 per eV per atom. So large a change may come from a sharp peak, and is then unreliable."]}, "run_times": {"this_property": ["HSE06 single point with band energies (12 atoms, 80 k-points, bands at 8 k-points, spin-polarised): 88 min on 16 vCPUs (Intel Xeon).", "PBEsol+U single point, 3 runs (12 atoms, 10 k-points, spin-polarised): 11 s to 2.8 min each on 4 vCPUs, summing to 4.8 min.", "PBEsol+U search for the lowest filling of the orbitals (12 atoms, 10 k-points, spin-polarised, light settings): 16 min on 4 vCPUs (Intel Xeon).", "HSE06 single point with band energies, with its SCF unconverged, 6 runs (12 atoms, 80 k-points, bands at 8 k-points, spin-polarised): 95 s to 5.8 min each on 32 vCPUs, summing to 19 min.", "Together these used 35 vCPU-hours."]}}